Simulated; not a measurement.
{"formula": "ScAuSi", "space_group": "P-6m2", "property": "phonon spectrum", "method": {"name": "harmonic phonons by finite displacements in r²SCAN", "program": "The DFT code for the forces and phonopy 4.13 for the interpolation, with our own scripts for the force constants and sums", "known_error": "In our tests on crystals that r²SCAN makes metals without moments, the entropy at 298 K was typically 2% from the measured one and at worst 13% too low (13 crystals), the highest optical frequency at Γ, without any longitudinal shift, typically 4% and at worst 14% (14), and the zone's boundary wasn't tested."}, "notes": ["The force constants are from frozen waves at 8 distinct wavevectors, on a superlattice that is at least 13 Å across.", "The electrons are smeared by 0.15 eV, which weakens any anomaly that comes from the Fermi surface.", "The sums over the modes are given whether or not the crystal survives to each temperature, and leave out anharmonicity, thermal expansion and the electrons' part.", "The k-points can move a metal's low modes far: in our tests a denser mesh raised one by half in one metal, and made a large imaginary one real in another.", "An instability that the Fermi surface causes between the calculated wavevectors could be missed, as could a weak one to a uniform strain.", "The Debye temperature is that of a Debye spectrum with the same mean frequency, and can lie far from the usual one, which rests on the sound waves.", "The dispersion's lines are in the reciprocal axes of the conventional cell, and run from Γ up to the wave that doubles the primitive cell. A point with * is interpolated, which is least sure for the lowest branches, and can make a real mode imaginary.", "The values leave out spin–orbit coupling."], "structure": {"cell": {"a": 4.222, "c": 6.87}, "sites": [["Sc", "1a", 0, 0, 0], ["Sc", "1b", 0, 0, 0.5], ["Au", "2h", "1/3", "2/3", 0.2146], ["Si", "2i", "2/3", "1/3", 0.296]], "relaxed_in": "r²SCAN", "starting_structure": "a measured one from the Crystallography Open Database"}, "values": {"has_imaginary_modes": false, "highest_frequency_cm-1": 379, "optical_frequencies_at_gamma_cm-1": [86, 86, 110, 141, 172, 172, 205, 215, 215, 233, 275, 320, 320, 323, 323], "frequencies_at_zone_boundary_cm-1": {"A": [63, 63, 64, 64, 74, 100, 174, 174, 174, 200, 216, 216, 228, 265, 320, 320, 322, 322], "L": [69, 80, 85, 93, 102, 106, 125, 161, 187, 189, 212, 218, 233, 270, 337, 337, 346, 379], "M": [73, 75, 87, 88, 96, 104, 138, 160, 168, 207, 213, 223, 228, 270, 334, 339, 356, 363]}, "dispersion_cm-1": {"(ζ, 0, 0)": {"ζ = 0": [0, 0, 0, 86, 86, 110, 141, 172, 172, 205, 215, 215, 233, 275, 320, 320, 323, 323], "ζ = 1/8*": [30, 33, 58, 87, 90, 108, 144, 153, 171, 215, 216, 226, 228, 265, 322, 326, 328, 328], "ζ = 1/4": [55, 58, 88, 91, 98, 103, 134, 153, 166, 215, 218, 223, 245, 249, 328, 332, 339, 344], "ζ = 3/8*": [69, 71, 87, 90, 100, 103, 135, 162, 164, 210, 214, 227, 229, 264, 333, 337, 351, 358], "ζ = 1/2": [73, 75, 87, 88, 96, 104, 138, 160, 168, 207, 213, 223, 228, 270, 334, 339, 356, 363]}, "(ζ, ζ, 0)": {"ζ = 0": [0, 0, 0, 86, 86, 110, 141, 172, 172, 205, 215, 215, 233, 275, 320, 320, 323, 323], "ζ = 1/6*": [63, 64, 89, 93, 99, 102, 130, 156, 166, 215, 216, 225, 239, 254, 330, 336, 341, 349], "ζ = 1/4": [75, 80, 87, 92, 101, 106, 131, 160, 167, 209, 216, 221, 228, 269, 337, 342, 350, 362], "ζ = 1/3*": [78, 78, 93, 93, 100, 110, 131, 156, 170, 212, 212, 218, 228, 273, 339, 344, 351, 367], "ζ = 1/2": [73, 75, 87, 88, 96, 104, 138, 160, 168, 207, 213, 223, 228, 270, 334, 339, 356, 363]}, "(0, 0, ζ)": {"ζ = 0": [0, 0, 0, 86, 86, 110, 141, 172, 172, 205, 215, 215, 233, 275, 320, 320, 323, 323], "ζ = 1/8*": [18, 18, 26, 85, 85, 110, 146, 172, 172, 204, 215, 215, 232, 274, 320, 320, 323, 323], "ζ = 1/4*": [36, 36, 49, 81, 81, 108, 157, 173, 173, 202, 215, 215, 230, 271, 320, 320, 323, 323], "ζ = 3/8*": [51, 51, 67, 74, 74, 103, 169, 174, 174, 200, 216, 216, 228, 267, 320, 320, 322, 322], "ζ = 1/2": [63, 63, 64, 64, 74, 100, 174, 174, 174, 200, 216, 216, 228, 265, 320, 320, 322, 322]}}, "density_of_states": {"bin_width_cm-1": 20, "percent_of_modes": [0, 0, 2, 8, 14, 8, 5, 2, 9, 2, 12, 8, 3, 4, 0, 0, 12, 7, 3]}, "mean_frequency_cm-1": 194, "mean_frequency_by_element_cm-1": {"Sc": 201, "Au": 98, "Si": 283}, "debye_temperature_of_the_mean_frequency_K": 372, "widest_gap_cm-1": 45, "branch_groups": [{"branches": 6, "range_cm-1": [0, 110], "kinetic_energy_percent": {"Au": 89}}, {"branches": 8, "range_cm-1": [125, 275], "kinetic_energy_percent": {"Sc": 67, "Si": 26}}, {"branches": 4, "range_cm-1": [320, 379], "kinetic_energy_percent": {"Si": 90}}], "zero_point_energy_meV_per_atom": 36.0, "vibrational_free_energy_meV_per_atom": {"50 K": 36, "100 K": 32, "200 K": 15, "298 K": -13, "600 K": -140, "1000 K": -367}, "vibrational_entropy_J_per_K_mol_atoms": {"50 K": 3.2, "100 K": 10.3, "200 K": 22.6, "298 K": 31.4, "600 K": 48.0, "1000 K": 60.6}, "isochoric_heat_capacity_J_per_K_mol_atoms": {"50 K": 6.6, "100 K": 14.1, "200 K": 20.8, "298 K": 22.9, "600 K": 24.4, "1000 K": 24.7}, "isochoric_specific_heat_at_298_K_J_per_g_K": 0.254, "mean_on_site_force_constant_N_per_m": {"Sc": 115, "Au": 134, "Si": 143}, "rms_displacement_along_one_axis_at_298_K_Å": {"Sc": 0.079, "Au": 0.074, "Si": 0.081}, "rms_displacement_along_one_axis_at_0_K_Å": {"Sc": 0.046, "Au": 0.031, "Si": 0.05}, "rms_displacement_by_axis_at_298_K_Å": {"Sc": {"c": 0.075, "perpendicular to c": 0.081}, "Au": {"c": 0.079, "perpendicular to c": 0.071}, "Si": {"c": 0.101, "perpendicular to c": 0.069}}}, "ground_state": {"method": "r²SCAN", "program": "dft", "energy_above_hull_meV_per_atom": 0, "magnetic_order": "none"}, "notes_on_the_results": {"notes": ["The zone's boundary is listed only where a wave doubles the cell. The softest mode there has 86% of its kinetic energy on Au, and moves the atoms mostly perpendicular to c.", "The remaining notes are on the crystal's structure and ground state.", "Spin–orbit coupling takes the ground state's density of states at the Fermi level from 0.12 to 0.15 per eV per atom."]}, "run_times": {"this_property": ["r²SCAN single point (6 atoms, 1,152 k-points): 16 s on 4 vCPUs (AMD EPYC).", "r²SCAN single point, 45 runs: from 19 s (6 atoms, 1,152 k-points) to 2.1 min (24 atoms, 288 k-points) on 16 vCPUs, summing to 49 min.", "phonopy, phonon spectrum and thermal properties from given force constants (6 atoms): 1 s on 4 vCPUs (Intel Xeon).", "phonopy, phonon density of states from given force constants (6 atoms): 1 s on 4 vCPUs (Intel Xeon).", "phonopy, phonon dispersion from given force constants (6 atoms): 1 s on 4 vCPUs (Intel Xeon).", "Together these used 13 vCPU-hours."]}}